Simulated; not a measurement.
{"formula": "Tl2Ce2NpS6", "space_group": "C2/m", "property": "magnetic ordering temperature, exchange couplings and magnons", "method": {"name": "r²SCAN+rVV10 fit to collinear orders' energies, with a classical Monte Carlo", "program": "The DFT code and UppASD 6.0.2", "known_error": "Our tests had too few crystals with such spins to give its error."}, "notes": ["These values belong to the calculated collinear order, which may well not be the real one, and another order would have others.", "Because of the f moments of Ce and Np, none of the figures below is given as a value.", "The Curie–Weiss temperature is much rougher than an ordering temperature, and can have the wrong sign where couplings compete.", "The remaining notes are on the crystal's structure and ground state.", "r²SCAN leaves the 4f electron of trivalent Ce at the Fermi level, which can make an insulator a metal. A partly filled 4f shell has several states in r²SCAN, and a calculation can end in one that is up to 0.1 eV per atom above the lowest.", "A partly filled 5f shell has several states in r²SCAN, and a calculation can end in one that is up to 0.1 eV per atom above the lowest, with another gap and another ranking of the magnetic orders.", "The ground state's moments on neptunium are the spins alone, without the orbital moments that spin–orbit coupling brings. The real moments on neptunium, and their order, may be quite different, or they may vanish.", "r²SCAN puts the filled 5f levels of neptunium too high and the empty ones too low, so the real gap may be much wider than r²SCAN's.", "The ground state's two gaps alone don't show whether spin–orbit coupling has inverted the bands.", "r²SCAN+rVV10 can choose the wrong magnetic order, or give one to a crystal that really has none."], "caution": "Some of these results are doubtful; see the notes after them.", "values": {"curie_temperature_K": null}, "structure": {"cell": {"a": 7.182, "b": 12.383, "c": 7.723, "beta": 108.33}, "sites": [["Tl", "4g", 0, 0.1698, 0], ["Ce", "4h", 0, 0.3342, 0.5], ["Np", "2c", 0, 0, 0.5], ["S", "4i", 0.247, 0, 0.2974], ["S", "8j", 0.2261, 0.1609, 0.6988]], "relaxed_in": "r²SCAN+rVV10", "starting_structure": "a calculated one from the Alexandria database"}, "ground_state": {"method": "r²SCAN+rVV10", "program": "dft", "energy_above_hull_meV_per_atom": 69, "magnetic_order": "ferromagnetic"}, "notes_on_the_results": {"notes": ["The couplings are from the energies of collinear orders, with the relaxed crystal held. 15 runs were made, in cells of up to 22 atoms, of which 1 is left out, for moments that changed their sizes or directions. The k-meshes have 30 to 63 points.", "They are fitted to E = −Σ J e·e over pairs of unit vectors, so a positive J favours parallel spins. There are 8 couplings, out to 7.7 Å, which take in those of longer bonds. Of the couplings, 1 is too small to tell from none, and taken as none. The fit has no separate term for 2 bonds within that reach, the shortest at 7.18 Å, so their couplings are either missing or taken in by others. The fit misses the energies by 0.04 meV per spin, where those energies span 86 meV per spin. The spins are Ce 1.0 and Np 3.1 μB, by the orders' net moments. Spin–orbit coupling is left out, and the functional describes the f moments of Ce and Np badly, so what follows may be far from the truth.", "The chief couplings in meV, each with the first atom's number of such neighbours: Ce–Ce +75.5 (1 at 4.11 Å), −4.4 (2 at 4.15 Å), +11.3 (4 at 7.16 Å), −37.8 (2 at 7.18 Å); Ce–Np +2.9 (1 at 4.14 Å), +2.7 (2 at 4.14 Å); Np–Np −18.1 (4 at 7.16 Å).", "All of one atom's couplings add up to: Ce +44.5, Np −55.8 meV.", "Cooled in UppASD, the model ends in a spiral or canted state, 57 meV per spin below this order. That gain is 91.2% of the cooled state's energy. In that state the Np–Np pairs at 7.16 Å that are parallel in this order have a mean cosine of −0.96, and the Ce–Ce pairs at 7.18 Å that are parallel in this order have a mean cosine of −0.97.", "In a classical Monte Carlo (UppASD) the cooled state orders at 107 K, against 585 K in mean field. That state isn't the collinear order that was calculated. In one direction its order has next to no stiffness, since its layers or chains are hardly coupled or since couplings cancel, and a lone layer or chain of such spins never quite orders. So the Monte Carlo's figure is only an estimate: the temperature at which the order spreads across the finite sample that was simulated, or across one of its layers. Whether and where the real crystal orders would depend on its anisotropy and on quantum fluctuations, which are left out. The Curie–Weiss temperature is −177 K for these classical spins.", "With the same couplings, quantum spins that all had one S would have mean-field and Curie–Weiss temperatures (S + 1)/S times as large as these classical ones. But the model's moments differ in size, and if the real spins do too, no such factor holds."]}, "run_times": {"this_property": ["r²SCAN+rVV10 single point, 15 runs (spin-polarised): from 92 s (11 atoms, 63 k-points) to 27 min (22 atoms, 30 k-points) on 16 vCPUs (Intel Xeon), summing to 1.9 h.", "r²SCAN+rVV10 single point, with its SCF unconverged, 2 runs (22 atoms, spin-polarised): 8.7 min (32 k-points) and 9.7 min (30 k-points) on 16 vCPUs (Intel Xeon).", "UppASD, classical Heisenberg Monte Carlo temperature scan with the model's ground state (3 spins and 17 couplings per cell, supercells of some thousands of spins): 54 s on 16 vCPUs (AMD EPYC).", "Together these used 35 vCPU-hours."]}}